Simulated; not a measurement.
{"material": "amorphous Y₂O₃", "defect": "La in place of Y", "method": "These results are calculated by density functional theory, in the hybrid HSE06 unless a key names another functional. The film is modelled by 6 periodic cells, with no surface, which were chosen from 12 for a low energy and a wide gap. First the learned potential PET-MAD-S 1.6 quenched them from the melt at about 600 K/ps, with springs to keep hot anions from pairing. r²SCAN then aged each by keeping whichever of over 100 local disturbances lowered it, and r²SCAN+rVV10 relaxed it to zero stress. Plain r²SCAN then relaxed its atoms once more. Each site is a random Y atom of a cell. The film only relaxes about the defect, and isn't melted or annealed with it, so an impurity that was there during growth may be bonded otherwise. Our plane-wave PAW DFT code relaxed each charge at fixed volume and spin, first in r²SCAN (500 eV) from distorted starts and from the neighbouring charges' structures, and then in HSE06 (450 eV) from the best of those, at the k-point (¼, ¼, ¼), with Γ too for the band edges. Spin–orbit coupling and zero-point motion are left out. Charged cells have Kumagai and Oba's correction, and vertical levels that of Gake et al., both in our own code, with the film's dielectric constants from perturbation theory in r²SCAN, at Γ in one to three of its cells.", "known_error": "In our tests, mostly on vacancies, H and main-group guests in oxides and nitrides, a site's thermodynamic level in HSE06 moved by 0.05 eV in VASP at the same structures (root mean square), by 0.2 in a cell four times as large, and by 0.2 with 60% more starts, which moved a mean of six sites by 0.1. Most hardly moved, and a few by 1 eV or more. Those starts moved HSE06's vertical levels by 0.4 eV, and formation energies in both HSE06 and r²SCAN by 0.2, apart from two sites in Si₃N₄. Where we compared them, HSE06's gaps of such cells lay from about 1.5 eV under measured ones (SiO₂ and AlN) to about 1 over (Nb₂O₅), so whether a level near an edge is in a real film's gap isn't settled.", "check_against_measurements": "In HSE06, eleven vertical levels in amorphous oxides were 0.9 eV from measured absorption, photoemission and detrapping energies (root mean square), which misses our bar of 0.6, though an absorption also has the attraction that these leave out. The error in a change was 1.2 eV, against 2.1 for predicting none. HSE06's thermodynamic levels in two silicate glasses failed against redox potentials in melts: under 80% of pairs were in order, and changes were worse than predicting none. A melt compensates each charge and these cells don't, and the errors follow the defect's charge, by about 1 eV for each unit.", "definitions": "A level is the Fermi level at which two relaxed charges are equal in energy, whatever barrier lies between them. A vertical level keeps the atoms of its first charge, and has no attraction between electron and hole. Each method's edges are its own highest filled and lowest empty levels of the same cell with nothing added. They can be tail states, and they and the film's own traps can lie on the miscoordinated atoms that a fast quench leaves. U is the level at which a charge gains an electron less that at which it loses one. It is given only at sites where every carrier is on or beside the defect, and the spin on the La changes in both steps with no bond between anions made or broken, so its mean needn't be the difference of the mean levels. A carrier counts as spread if under about half of it lies in a sphere of 15 atoms' volume. So small a cell can't hold a shallow, hydrogen-like state. A state with no unpaired electron is spin-restricted. Each method has its own state of each charge, which is the lowest that it found, except that one with a spread carrier has to be 0.7 eV lower to count, and one with a carrier trapped elsewhere 0.5 eV. Charges that weren't tried can be lower, as the film itself can trap further carriers. A bond is any contact within 0.45 Å of the covalent radii's sum that no third atom bridges at over 80°. Formation energies have the Fermi level at the method's own valence edge, and exchange atoms with double hcp La and hcp Y. They leave out what the glass itself gained, where undoing the defect shows a gain. If the La held all the change, its formal valence would be the charge plus 3. An atom's spin or share is that in its Voronoi cell.", "charges_tried": ["+1", "0", "−1"], "site": "5 of 6", "place_angstrom": [7.98, 4.49, 1.81], "bonds_of_the_Y_that_was_there_in_r2scan": "O at 2.23, O at 2.27, O at 2.33, O at 2.35, O at 2.36, O at 2.36, O at 2.46 Å", "the_host_cells_atoms_by_number_of_bonds_in_r2scan": {"O": {"3": 5, "4": 52, "5": 5, "6": 1}, "Y": {"5": 7, "6": 26, "7": 9}}, "structure_before_relaxing_made_from_the_r2scan_host": {"lattice_angstrom": [[11.606, -0.071, -0.115], [-0.07, 11.748, 0.019], [-0.113, 0.019, 11.492]], "positions_angstrom": {"O1": [10.02, 11.46, 0.29], "O2": [5.83, 6.68, 4.53], "O3": [5.12, 6.99, 0.14], "O4": [5.86, 2.16, 5.34], "O5": [7.75, 8.79, 0.05], "O6": [5.95, 8.96, 6.65], "O7": [10.16, 11.5, 8.87], "O8": [7.33, 9.49, 8.81], "O9": [3.07, 3.75, 8.38], "O10": [5.1, 6.6, 9.06], "O11": [9.35, 2.87, 2.49], "O12": [8.07, 8.99, 4.51], "O13": [7.64, 5.45, 11.16], "O14": [9.3, 3.18, 8.11], "O15": [1.24, 4.76, 2.59], "O16": [7.51, 0.63, 9.1], "O17": [7.93, 6.79, 2.24], "O18": [1.16, 11.25, 11.47], "O19": [6.03, 9.17, 2.44], "O20": [0.23, 3.73, 6.17], "O21": [3.71, 4.1, 11.32], "O22": [0.75, 6.33, 7.71], "O23": [4.55, 1.02, 8.85], "O24": [3.56, 6.6, 2.32], "O25": [1.36, 7.39, 4.32], "O26": [1.28, 2.33, 0.4], "O27": [5.48, 4.69, 6.63], "O28": [10.47, 6.17, 4.54], "O29": [8.05, 6.95, 6.63], "O30": [3.5, 7.1, 6.79], "O31": [1.9, 6.81, 10.3], "O32": [2.93, 2.12, 5.91], "O33": [4.46, 9.83, 8.83], "O34": [0.55, 2.98, 9.22], "O35": [1.55, 0.53, 8.9], "O36": [5.76, 4.65, 2.21], "O37": [11.71, 2.28, 3.41], "O38": [7.71, 11.38, 6.36], "O39": [3.32, 11.13, 2.91], "O40": [9.93, 2.49, 11.21], "O41": [8.01, 4.54, 4.17], "O42": [1.34, 8.44, 1.75], "O43": [7.36, 2.76, 0.34], "O44": [10.38, 8.77, 10.64], "O45": [3.64, 4.59, 4.29], "O46": [10.52, 8.72, 7.36], "O47": [6.99, 11.58, 0.38], "O48": [9.33, 1.84, 5.33], "O49": [1.23, 9.65, 5.9], "O50": [4.47, 11.13, 6.07], "O51": [4.02, 9.57, 11.51], "O52": [10.23, 5.37, 1.35], "O53": [5.89, 11.7, 3.49], "O54": [3.1, 2.28, 2.96], "O55": [11.45, 0.51, 6.31], "O56": [3.75, 8.88, 4.64], "O57": [10.14, 8.36, 1.98], "O58": [1.7, 9.36, 8.74], "O59": [6.21, 3.4, 9.33], "O60": [-1.37, 5.92, 9.82], "O61": [0.49, 11.15, 2.89], "O62": [3.98, 0.79, 0.1], "O63": [8.89, 11.62, 3.09], "Y64": [11.05, 4.48, 8.16], "Y65": [1.29, 2.04, 7.31], "Y66": [5.9, 6.76, 6.98], "Y67": [10.87, 0.44, 4.15], "Y68": [3.0, 7.7, 0.5], "Y69": [3.5, 4.34, 1.99], "Y70": [5.75, 9.66, 4.62], "Y71": [9.14, 1.1, 7.5], "Y72": [5.92, 11.11, 7.82], "Y73": [2.93, 10.94, 10.0], "Y74": [8.73, 1.19, 1.16], "Y75": [2.66, 2.59, 10.25], "Y76": [5.09, 10.95, 1.5], "Y77": [8.31, 9.07, 6.86], "Y78": [11.31, 3.44, 1.38], "Y79": [1.81, 3.44, 4.46], "Y80": [5.71, 8.55, 10.22], "Y81": [5.97, 1.46, 10.52], "Y82": [1.9, 9.57, 3.72], "Y83": [8.55, 10.51, 10.28], "Y84": [10.03, 3.69, 4.56], "Y85": [9.22, 7.06, 0.11], "Y86": [4.16, 0.9, 4.5], "Y87": [3.44, 6.72, 4.57], "Y88": [11.41, 0.99, 10.36], "Y89": [11.44, 9.84, 0.88], "Y90": [5.53, 5.09, 10.64], "Y91": [0.03, 6.72, 2.7], "Y92": [8.31, 6.74, 4.47], "Y93": [8.25, 9.46, 2.32], "Y94": [2.88, 5.96, 8.52], "Y95": [5.84, 4.29, 4.56], "Y96": [0.21, 10.6, 7.73], "Y97": [4.86, 2.85, 7.46], "Y98": [8.44, 3.7, 10.05], "Y99": [0.1, 7.53, 6.05], "Y100": [5.78, 7.0, 2.2], "Y101": [2.11, 0.73, 1.7], "Y102": [7.55, 0.89, 4.58], "Y103": [3.33, 9.3, 6.91], "Y104": [0.04, 7.68, 9.42], "La105": [7.98, 4.49, 1.81]}}, "gap_in_hse06_ev": 5.01, "gap_in_r2scan_ev": 3.98, "levels": [{"charges": "+1/0", "above_valence_edge_in_hse06_ev": 0.54, "below_conduction_edge_in_hse06_ev": 4.48, "above_valence_edge_in_r2scan_ev": -0.14, "notes_on_hse06": ["Here the spin changes on the atoms beside the La, and hardly on the La itself."]}, {"charges": "0/−1", "above_valence_edge_in_hse06_ev": 4.56, "below_conduction_edge_in_hse06_ev": 0.45, "above_valence_edge_in_r2scan_ev": 3.73, "notes_on_hse06": ["Here a carrier lies mainly on the film's atoms beyond the defect's first neighbours at charge −1, in a trap that the film has anyway or that the defect made."]}], "vertical_levels": [{"from_charge": "+1", "to_charge": "0", "above_valence_edge_in_hse06_ev": 2.16, "below_conduction_edge_in_hse06_ev": 2.85}], "states_in_hse06": [{"charge": "+1", "unpaired_electrons": 1, "carriers": "on or beside the defect", "lowest_of_the_charges_tried_at_fermi_levels": "below 0.54 eV", "formation_energy_in_r2scan_ev": 0.96, "correction_included_in_hse06_ev": 0.18, "bonds_of_the_added_La": "O at 2.36, O at 2.42, O at 2.43, O at 2.44, O at 2.45, O at 2.46, O at 2.53 Å", "atoms_with_most_spin": [{"atom": "O11", "spin": 0.53, "from_the_added_atom_angstrom": 2.4, "bonds": "Y at 2.33, Y at 2.39, Y at 2.40, La at 2.44 Å"}, {"atom": "O37", "spin": 0.42, "from_the_added_atom_angstrom": 4.4, "bonds": "Y at 2.21, Y at 2.33, Y at 2.40, Y at 2.41 Å"}], "other_minima": [{"uncorrected_energy_over_this_in_hse06_ev": 0.59, "unpaired_electrons": 1}], "unpaired_electrons_tried_in_either_method": [1], "starts": {"HSE06": 3, "r²SCAN": 8}, "largest_force_ev_per_angstrom": 0.014, "relaxed_positions_of_atoms_that_moved_over_0.15_angstrom": {"O11": [9.6, 2.78, 2.59], "O37": [11.52, 2.39, 3.42], "O43": [7.36, 2.61, 0.38], "O60": [-1.26, 6.06, 9.84], "Y84": [10.02, 3.72, 4.75], "Y85": [9.3, 7.03, -0.02], "Y98": [8.32, 3.51, 10.01]}}, {"charge": "0", "unpaired_electrons": 0, "lowest_of_the_charges_tried_at_fermi_levels": "above 0.54 eV and below 4.56 eV", "formation_energy_in_r2scan_ev": 0.82, "bonds_of_the_added_La": "O at 2.37, O at 2.38, O at 2.43, O at 2.45, O at 2.47, O at 2.49, O at 2.53 Å", "unpaired_electrons_tried_in_either_method": [0], "starts": {"HSE06": 1, "r²SCAN": 9}, "largest_force_ev_per_angstrom": 0.02, "relaxed_positions_of_atoms_that_moved_over_0.15_angstrom": {"O11": [9.53, 2.82, 2.61], "O37": [12.03, 1.99, 3.17], "O61": [0.41, 11.02, 2.93], "Y98": [8.36, 3.56, 10.02], "Y101": [1.94, 0.8, 1.87]}}, {"charge": "−1", "unpaired_electrons": 1, "carriers": "some trapped elsewhere in the film", "lowest_of_the_charges_tried_at_fermi_levels": "above 4.56 eV", "formation_energy_in_r2scan_ev": 4.55, "correction_included_in_hse06_ev": 0.02, "bonds_of_the_added_La": "O at 2.34, O at 2.40, O at 2.41, O at 2.48, O at 2.50, O at 2.52, O at 2.63 Å", "atoms_with_most_spin": [{"atom": "Y102", "spin": 0.25, "from_the_added_atom_angstrom": 4.4, "bonds": "O at 2.13, O at 2.19, O at 2.26, O at 2.28, O at 2.31 Å"}, {"atom": "Y74", "spin": 0.12, "from_the_added_atom_angstrom": 3.4, "bonds": "O at 2.20, O at 2.23, O at 2.30, O at 2.30, O at 2.38, O at 2.40 Å"}, {"atom": "La105", "spin": 0.11}], "unpaired_electrons_tried_in_either_method": [1], "starts": {"HSE06": 2, "r²SCAN": 9}, "largest_force_ev_per_angstrom": 0.049, "relaxed_positions_of_atoms_that_moved_over_0.15_angstrom": {"O11": [9.69, 2.88, 2.61], "O37": [12.11, 1.95, 3.17], "O41": [8.02, 4.58, 4.33], "O43": [7.46, 2.72, 0.21], "O53": [5.85, 11.6, 3.59], "O54": [3.25, 2.3, 2.95], "O61": [0.41, 11.0, 2.94], "Y101": [1.96, 0.8, 1.87]}}]}